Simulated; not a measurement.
{"formula": "Cr4Ni15Zn", "space_group": "P4/mmm", "property": "relaxed structure and formation energy", "method": {"name": "r²SCAN", "program": "dft", "known_error": "On magnetic metals in our tests, it missed measured formation enthalpies by 0.08 eV per atom and volumes by 2% on average. Its competing phases and elements may have used any of our builds. Put on one zero, their energies agreed within 0.13 meV per atom in nine of ten, but about one magnetic run in fifty ended in another state."}, "notes": ["A learned potential took the relaxation's first steps, and DFT finished it. No distortion of lower symmetry was looked for, except any that an order of spins or orbitals brings, so the crystal may be unstable against one.", "The hull is built from a list of measured and predicted phases of these elements, in the same method. Most of those were relaxed by a learned potential and then loosely by DFT, which in a few left the potential's cell as it was.", "In our tests the cohesive energies of 22 transition metals missed by 0.4 eV per atom on average, and a compound carries its elements' errors in proportion.", "The states at the Fermi level are averaged over about 0.1 eV.", "A label such as Cr1 counts that element's sites, in the structure's order.", "The formation energy is relative to antiferromagnetic bcc Cr, ferromagnetic fcc Ni and hcp Zn.", "Our list of phases has no other structure of this formula, so none was compared.", "r²SCAN puts the magnetic metals Cr, Fe and Co too low in energy beside many of their compounds, so one that has been made can seem unstable, most of all where that element is among its competing phases. In our tests, the formation energies of CoSb, Co₂P, Zr₂Co, HfCo₂, FeGe, FeSi and Cr₃Si lay about 0.1 to 0.2 eV per atom above measured ones, but those of Pt's alloys with Cr or Fe (CrPt₃, FePt, FePt₃ and Fe₃Pt) lay about as far below.", "r²SCAN can give a metal moments that are too large, or that the real one lacks, and can choose the wrong order."], "values": {"formation_energy_eV_per_atom": -0.009, "energy_above_hull_meV_per_atom": 16, "cohesive_energy_eV_per_atom": 4.27, "band_gap_eV": 0.0, "states_at_fermi_level_per_eV_per_atom": 1.0, "unenhanced_sommerfeld_coefficient_mJ_per_K2_per_mol_of_atoms": 2.35, "density_g_per_cm3": 8.73, "volume_Å3_per_atom": 10.97, "magnetic_order": "ferrimagnetic", "kind_of_order_is_decided_in_this_method": true, "net_moment_μB_per_formula_unit": 7.12, "dimensions_of_bonding": 3, "is_polar": false, "nearest_neighbours_Å": {"Cr–Ni": 2.48, "Ni–Zn": 2.49}, "neighbours": {"Cr1 and Cr2": "12 Ni at 2.48 to 2.51 Å [cuboctahedron]", "Ni1": "4 Zn at 2.49 Å and 8 Ni at 2.50 Å [cuboctahedron]", "Ni2, Ni3, Ni4 and Ni6": "4 Cr at 2.49 to 2.51 Å and 8 Ni at 2.49 to 2.50 Å [cuboctahedron]", "Ni5": "2 Cr at 2.48 Å, 8 Ni (6 at 2.49 and 2 at 2.50 Å) and 2 Zn at 2.50 Å [cuboctahedron]", "Zn": "12 Ni (4 at 2.49 and 8 at 2.50 Å) [cuboctahedron]"}, "shortest_distances_of_other_pairs_Å": {"Cr–Cr": 3.52, "Cr–Zn": 3.52, "Zn–Zn": 3.53}, "lowest_mixture_of_other_formulas": [{"formula": "Ni", "share_of_atoms": 0.45}, {"formula": "CrNi6Zn", "space_group": "P4/mmm", "share_of_atoms": 0.4, "formation_energy_eV_per_atom": -0.061, "structure_is_from": "Alexandria"}, {"formula": "Cr", "share_of_atoms": 0.15}], "energy_above_that_mixture_meV_per_atom": 16}, "structure": {"cell": {"a": 3.525, "c": 17.658}, "sites": [["Cr", "2g", 0, 0, 0.1995], ["Cr", "2g", 0, 0, 0.4004], ["Ni", "1c", 0.5, 0.5, 0], ["Ni", "2e", 0, 0.5, 0.5], ["Ni", "2h", 0.5, 0.5, 0.1996], ["Ni", "2h", 0.5, 0.5, 0.3999], ["Ni", "4i", 0, 0.5, 0.1004], ["Ni", "4i", 0, 0.5, 0.2995], ["Zn", "1a", 0, 0, 0]], "relaxed_in": "r²SCAN", "before_relaxation": {"source": "a calculated one from the Alexandria database", "space_group": "P4/mmm", "cell": {"a": 3.548, "c": 17.713}, "sites": [["Cr", "2g", 0, 0, 0.1989], ["Cr", "2g", 0, 0, 0.4005], ["Ni", "1c", 0.5, 0.5, 0], ["Ni", "2e", 0, 0.5, 0.5], ["Ni", "2h", 0.5, 0.5, 0.2009], ["Ni", "2h", 0.5, 0.5, 0.3998], ["Ni", "4i", 0, 0.5, 0.1028], ["Ni", "4i", 0, 0.5, 0.2995], ["Zn", "1a", 0, 0, 0]]}}, "notes_on_the_results": {"notes": ["The relaxed crystal is itself among the listed phases, one from Alexandria."]}, "run_times": {"relaxation_and_ground_state": ["The learned potential PET-OMat, first guess at the structure, which DFT may not use (20 atoms): 10 s on 4 vCPUs (AMD EPYC).", "r²SCAN single point, 8 runs (20 atoms): from 23 s (144 k-points, light settings) to 3.0 min (144 k-points, spin-polarised, light settings) on 4 vCPUs (Intel Xeon), summing to 9.8 min.", "r²SCAN single point, 27 runs (spin-polarised): from 13 s (20 atoms, 256 k-points, light settings) to 4.7 min (80 atoms, 64 k-points, light settings) on 16 vCPUs, summing to 32 min.", "r²SCAN relaxation (20 atoms, 256 k-points, spin-polarised, 5 steps): 25 s on 16 vCPUs (AMD EPYC).", "r²SCAN single point with band energies (20 atoms, 968 k-points, bands at 130 k-points, spin-polarised): 55 s on 16 vCPUs (AMD EPYC).", "Together these used 9.4 vCPU-hours."]}}